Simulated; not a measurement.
{"formula": "Sc2Pt", "space_group": "Pnma", "property": "surface energy and work function", "of": {"face": "(1 0 1)", "termination": "Pt, with Sc at 0.08 Å beneath it as cut"}, "method": {"name": "r²SCAN on a slab", "program": "dft", "known_error": "In our r²SCAN tests, work functions were 0.2 eV too low on average and up to 0.7 (37 faces of 16 crystals), and five elements' mean surface energies within 21% of measurement; compounds' are untested."}, "notes": ["The surface stress is rough: in our test on one face of a metal, it went from 0.8 to 1.9 N/m with the mesh and the thickness.", "The cut breaks 25.3 Sc–Sc (3.17 to 3.62 Å) and 16.9 Sc–Pt (2.68 to 2.87 Å) bonds per nm², for the two new faces together.", "The slab is bare and stoichiometric. A learned potential (PET-OMat) chose its cut and starting positions, from which r²SCAN relaxed it. A reconstruction may have been missed, and no other thickness was tried.", "The values leave out spin–orbit coupling."], "caution": "The crystal's structure or ground state is in some doubt; see the notes after the results.", "structure": {"cell": {"a": 6.608, "b": 4.494, "c": 8.22}, "sites": [["Sc", "4c", 0.0123, 0.25, 0.1725], ["Sc", "4c", 0.1475, 0.25, 0.5776], ["Pt", "4c", 0.2413, 0.25, 0.9032]], "relaxed_in": "r²SCAN", "starting_structure": "a measured one from the Crystallography Open Database", "slab": {"atoms": 36, "thickness_A": 15.5, "surface_cell": {"a": 4.49, "b": 10.55, "gamma": 90.0}}}, "values": {"surface_energy_J_per_m2": 1.48, "work_function_eV": 3.5, "tensile_surface_stress_averaged_over_directions_N_per_m": 1.0, "outer_atoms_move_out_from_slab_middle_A": {"Pt": -0.39}}, "ground_state": {"method": "r²SCAN", "program": "dft", "energy_above_hull_meV_per_atom": 0, "magnetic_order": "none"}, "notes_on_the_results": {"notes": ["The remaining notes are on the crystal's structure and ground state.", "Learned potentials relaxed some other structures of this formula and put them higher, and DFT didn't calculate them, so one may still be lower."]}, "run_times": {"this_property": ["The learned potential PET-OMat, first guess at the structure, which DFT may not use (12 atoms): 10 s on 4 vCPUs (Intel Xeon).", "The learned potential PET-OMat, screening and relaxations of candidate slabs, 3 runs (at most 112 atoms): from 48 s (1 face) to 4.3 min (13 faces) on 16 vCPUs (AMD EPYC), summing to 6.3 min.", "r²SCAN relaxation in a fixed cell (24 atoms, 54 k-points, cell with vacuum, 5 steps): 5.7 min on 4 vCPUs (Intel Xeon Platinum 8375C).", "r²SCAN relaxation in a fixed cell (36 atoms, 36 k-points, cell with vacuum, 5 steps): 4 s on one H100 GPU.", "r²SCAN single point, 4 runs: from 52 s (12 atoms, 936 k-points) to 4.1 min (24 atoms, 117 k-points, cell with vacuum) on 4 vCPUs, summing to 9.7 min.", "r²SCAN relaxation in a fixed cell (24 atoms, 45 k-points, cell with vacuum, 5 steps): 33 s on 16 vCPUs (AMD EPYC).", "r²SCAN single point, 2 runs: 22 s (12 atoms, 910 k-points) and 31 s (24 atoms, 91 k-points, cell with vacuum) on 16 vCPUs (AMD EPYC).", "Together these used 3.1 vCPU-hours and 4 s of an H100.", "These runs were for 3 cuts of its faces together."]}}